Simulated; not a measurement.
{"material": "amorphous SiO₂/largely crystalline HfO₂ with an oxide layer of 75% Lu and 25% W", "family": "dipole layers between amorphous silica and largely crystalline hafnia", "design": {"dopant": "W", "codopant": "Lu", "share": 75}, "added_cations_1e14_per_cm2": {"Lu": 5.44, "W": 1.81}, "method": "Learned potentials made this structure. NEP89 quenched the two films, and PET-MAD relaxed them, and then, with every mass set to 25 u, melted the middle of the stack at 5000 K, held it at 3200 K for 4.5 ps, cooled it to 1400 K in 9 ps and then to 100 K, and relaxed it. r²SCAN at 500 eV (PAW, Γ point, dipole correction) then relaxed it for up to 12 steps, towards 0.12 eV/Å. Atoms tagged 0 stayed where the potentials put them, and those tagged 2 moved as one body. The undoped stacks' and crystalline oxides' values were calculated beforehand in the DFT code, with the same PAW files. A threshold shift is the vacuum step of a blank, which is the same stack with a layer of HfO₂, less this stack's.", "check_against_measurements": "This method missed its check: for six elements, differences between mean shifts were 0.32 V off, where 0.25 was allowed and predicting no change gives 0.44. That supports a large change's direction, and not its size. The other quantities are unchecked. No measured shift was compared for Lu. No measured shift was compared for W.", "limits": "There is no silicon channel, gate metal or fixed charge, and the layer was put at the interface by hand. The potentials have no explicit long-range electrostatics. PET-MAD's energies favour large dipoles more than r²SCAN's do, so it probably exaggerates differences between layers. The slab's free faces can set its gap. The melt's height is fixed by an assumed volume for each oxide, which the added thickness mostly repeats.", "note": "This is one small glass. Its step scatters from glass to glass by 0.6 to 1.2 V, depending on the layer, so only the mean of many is a prediction. A state's shares are as the DFT code divides it among the atoms, and another division would give other shares.", "zero_of_the_shifts": "The blank only adds HfO₂ to HfO₂, which should shift nothing, yet its vacuum step lies 0.26 ± 0.05 V from that of the stack with no layer, for an unknown cause. So the zero of these shifts is unsure by about that much, and those from the blank were mostly more negative than the measured ones. This layer's mean shift is negative from the blank and positive from the stack with no layer, so the calculation doesn't show which way it moves a threshold.", "threshold_shift_of_all_cells_V": {"mean": -0.104, "standard_error": 0.07, "cells": 127, "mean_from_the_stack_with_no_layer": 0.164}, "r2SCAN": {"vacuum_step_hafnia_less_silica_eV": -1.594, "slab_gap_eV": 3.792, "highest_filled_state_shares": {"O": 0.94, "Si": 0.0, "Hf": 0.04, "Lu": 0.02, "W": 0.01}, "lowest_empty_state_shares": {"O": 0.41, "Si": 0.01, "Hf": 0.01, "Lu": 0.03, "W": 0.54}, "threshold_shift_V": -0.051, "largest_force_left_eV_per_angstrom": 0.114, "dopants": {"Lu": {"effective_coordination_number": 5.47, "oxygen_bond_angstrom": 2.22, "share_of_its_oxygens_on_Si": 0.3, "share_of_its_oxygens_on_Hf": 0.52}, "W": {"effective_coordination_number": 4.18, "oxygen_bond_angstrom": 1.82, "share_of_its_oxygens_on_Si": 0.11, "share_of_its_oxygens_on_Hf": 0.22}}, "Si_O_Si_bridges": 43, "oxygens_on_one_Si": 10, "O_O_bonds": 0}, "structure_from_the_learned_potentials": {"cell_angstrom": [10.5, 10.5, 29.0], "elements": "O Si Si O O Si Si O O Si O O Si O O O O O Si O O O O O O O O O Si O O Si O O O Si Si O O O Si O O O Si O O Si O O Si Si Si O Si O O O O Si O O Si Si Si O Si Si O O O O O O Hf O Hf Hf O O O O Hf Hf O Hf O O O O O O Hf Hf O O Hf Hf O O Hf O O Hf Hf O O O O Hf Hf O O Hf O O Hf O O O O O Hf O O Hf O Hf O Hf O O O O Hf O O O Hf O O O O Hf O O O O O Lu O Lu Lu O O W O O W O O O Lu O O Lu Lu", "tags": "01110100000101101000111101010101000000001111011110100011100101011101100111221122212122111222121122112212222111121121112212121211122222121122112111111111111111111111111", "positions_angstrom": [[0.079, 10.281, 7.55], [6.312, 6.752, 14.848], [7.271, 6.32, 11.886], [0.933, 3.643, 9.703], [1.404, 2.57, 7.347], [6.972, 2.918, 9.016], [5.028, 10.358, 6.915], [2.867, 2.865, 5.236], [10.083, 4.404, 7.57], [9.795, 4.608, 5.959], [2.537, 8.238, 8.319], [8.353, 3.283, 9.808], [1.362, 2.436, 5.725], [8.503, 10.039, 11.717], [4.518, 1.171, 10.763], [9.0, 10.304, 5.391], [7.915, 7.527, 11.04], [5.268, 10.115, 8.494], [1.043, 3.939, 8.146], [8.203, 4.44, 5.608], [8.437, 9.333, 9.192], [5.81, 6.041, 11.255], [9.97, 2.952, 11.846], [0.5, 8.904, 10.062], [4.459, 1.349, 6.611], [0.41, 0.129, 12.45], [0.972, 0.906, 5.335], [6.203, 9.572, 10.747], [0.024, 10.211, 5.913], [8.426, 9.97, 17.298], [4.045, 9.175, 6.382], [3.094, 1.121, 11.556], [6.815, 3.069, 7.391], [0.403, 8.743, 5.392], [2.076, 5.134, 7.752], [9.358, 0.05, 8.603], [3.682, 5.298, 7.974], [0.218, 3.483, 5.198], [10.279, 6.094, 5.509], [7.656, 1.917, 5.272], [4.977, 4.768, 10.686], [2.76, 6.82, 12.361], [1.86, 2.542, 17.802], [2.122, 2.433, 11.669], [0.621, 7.326, 6.132], [3.887, 5.318, 9.598], [4.507, 3.97, 12.033], [5.612, 0.308, 9.897], [0.099, 7.147, 12.454], [2.228, 7.192, 5.921], [0.61, 10.343, 10.845], [4.264, 2.882, 6.082], [7.805, 0.562, 6.136], [8.265, 0.832, 7.682], [8.438, 3.423, 11.441], [6.694, 1.43, 9.556], [5.897, 3.86, 9.738], [6.435, 10.212, 6.132], [4.238, 3.925, 7.34], [1.398, 6.418, 11.675], [4.31, 6.599, 7.22], [1.235, 6.558, 10.066], [3.308, 7.849, 6.93], [0.931, 3.437, 11.284], [1.115, 7.811, 9.025], [10.143, 0.768, 9.862], [7.058, 3.302, 5.82], [7.783, 9.099, 10.68], [1.26, 4.82, 12.046], [5.545, 3.432, 5.203], [0.199, 7.421, 7.716], [3.55, 0.902, 13.109], [1.96, 5.156, 15.087], [6.854, 3.872, 19.996], [4.256, 3.867, 22.276], [0.374, 3.869, 23.75], [5.398, 4.11, 16.704], [5.075, 9.054, 19.459], [5.671, 5.622, 21.793], [3.141, 5.616, 21.988], [2.816, 0.365, 23.799], [1.702, 4.291, 19.819], [6.919, 2.116, 23.376], [3.308, 5.429, 19.186], [8.393, 5.617, 21.988], [6.92, 9.115, 23.377], [1.719, 0.563, 19.603], [4.541, 0.459, 20.098], [6.74, 0.75, 14.612], [8.065, 7.365, 23.8], [5.624, 3.87, 23.748], [5.668, 2.119, 21.791], [6.626, 5.912, 19.734], [1.67, 9.114, 23.378], [7.391, 3.488, 17.149], [9.734, 3.739, 20.131], [1.67, 5.615, 23.379], [4.257, 7.367, 22.278], [5.332, 9.966, 17.595], [4.235, 3.898, 20.194], [1.67, 2.116, 23.376], [0.374, 0.369, 23.75], [4.939, 3.539, 14.86], [9.507, 3.866, 22.276], [9.506, 7.368, 22.277], [0.374, 7.371, 23.752], [0.419, 2.12, 21.793], [8.441, 5.606, 18.73], [0.101, 9.141, 18.244], [1.392, 8.947, 19.748], [0.068, 5.65, 19.53], [3.142, 9.116, 21.988], [5.392, 5.527, 18.304], [10.392, 0.37, 17.011], [8.066, 0.365, 23.799], [3.235, 4.712, 17.304], [5.469, 2.285, 19.704], [2.132, 2.528, 15.212], [2.815, 7.363, 23.801], [3.142, 2.118, 21.987], [9.727, 7.548, 20.138], [8.392, 9.117, 21.988], [6.747, 9.99, 16.183], [2.816, 3.866, 23.802], [1.78, 6.9, 19.545], [9.506, 0.367, 22.275], [4.809, 2.42, 17.784], [8.242, 2.932, 18.847], [9.439, 0.135, 20.222], [4.255, 0.367, 22.276], [5.624, 0.371, 23.749], [0.421, 5.621, 21.794], [8.392, 2.118, 21.986], [5.623, 7.37, 23.752], [8.741, 9.145, 19.246], [0.42, 9.12, 21.792], [3.158, 9.084, 18.821], [7.152, 1.366, 19.18], [6.921, 5.615, 23.378], [5.671, 9.12, 21.794], [4.536, 7.152, 20.125], [9.922, 1.911, 18.224], [8.066, 3.865, 23.801], [0.902, 2.426, 19.612], [2.228, 0.078, 10.692], [1.142, 8.773, 14.609], [7.502, 2.471, 12.4], [8.205, 4.989, 11.792], [0.407, 5.143, 17.657], [8.886, 5.146, 16.579], [7.181, 6.72, 13.451], [3.504, 5.27, 13.597], [3.216, 0.722, 17.93], [9.753, 6.695, 15.304], [10.09, 0.818, 15.12], [10.208, 7.907, 14.103], [6.948, 8.092, 19.368], [6.87, 5.585, 15.844], [1.526, 3.868, 16.255], [4.771, 6.464, 14.629], [1.815, 0.099, 16.486], [6.574, 8.202, 15.533], [8.765, 0.723, 13.334], [10.282, 3.636, 15.834], [8.912, 9.088, 14.164], [5.476, 2.187, 13.377], [1.637, 0.536, 14.352]]}, "structure_after_r2SCAN": {"cell_angstrom": [10.5, 10.5, 29.0], "elements": "O Si Si O O Si Si O O Si O O Si O O O O O Si O O O O O O O O O Si O O Si O O O Si Si O O O Si O O O Si O O Si O O Si Si Si O Si O O O O Si O O Si Si Si O Si Si O O O O O O Hf O Hf Hf O O O O Hf Hf O Hf O O O O O O Hf Hf O O Hf Hf O O Hf O O Hf Hf O O O O Hf Hf O O Hf O O Hf O O O O O Hf O O Hf O Hf O Hf O O O O Hf O O O Hf O O O O Hf O O O O O Lu O Lu Lu O O W O O W O O O Lu O O Lu Lu", "tags": "01110100000101101000111101010101000000001111011110100011100101011101100111221122212122111222121122112212222111121121112212121211122222121122112111111111111111111111111", "positions_angstrom": [[0.079, 10.281, 7.55], [6.6, 6.853, 14.669], [7.314, 6.342, 11.776], [0.995, 3.627, 9.703], [1.404, 2.57, 7.347], [7.068, 2.964, 8.983], [5.028, 10.358, 6.915], [2.867, 2.865, 5.236], [10.083, 4.404, 7.57], [9.795, 4.608, 5.959], [2.537, 8.238, 8.319], [8.49, 3.303, 9.7], [1.362, 2.436, 5.725], [8.619, 9.775, 11.777], [4.516, 1.317, 10.512], [9.0, 10.304, 5.391], [7.75, 7.46, 10.719], [5.268, 10.115, 8.494], [1.043, 3.939, 8.146], [8.203, 4.44, 5.608], [8.428, 9.353, 9.168], [5.764, 5.95, 11.463], [10.005, 2.958, 11.822], [0.527, 8.931, 9.998], [4.459, 1.349, 6.611], [0.488, 0.108, 12.329], [0.972, 0.906, 5.335], [6.261, 9.723, 10.777], [0.024, 10.211, 5.913], [8.781, 10.18, 17.051], [4.045, 9.175, 6.382], [3.154, 1.2, 11.373], [6.815, 3.069, 7.391], [0.403, 8.743, 5.392], [2.076, 5.134, 7.752], [9.358, 0.05, 8.603], [3.682, 5.298, 7.974], [0.218, 3.483, 5.198], [10.279, 6.094, 5.509], [7.656, 1.917, 5.272], [5.028, 4.741, 10.631], [2.842, 6.846, 12.218], [2.277, 2.743, 17.423], [2.113, 2.426, 11.712], [0.621, 7.326, 6.132], [3.938, 5.33, 9.581], [4.494, 3.826, 11.847], [5.664, 0.382, 9.836], [0.157, 7.291, 12.355], [2.228, 7.192, 5.921], [0.67, 10.369, 10.733], [4.264, 2.882, 6.082], [7.805, 0.562, 6.136], [8.265, 0.832, 7.682], [8.513, 3.47, 11.326], [6.764, 1.493, 9.538], [6.086, 4.016, 9.684], [6.435, 10.212, 6.132], [4.238, 3.925, 7.34], [1.426, 6.463, 11.644], [4.31, 6.599, 7.22], [1.234, 6.553, 10.032], [3.308, 7.849, 6.93], [0.97, 3.477, 11.29], [1.123, 7.8, 9.005], [10.118, 0.79, 9.853], [7.058, 3.302, 5.82], [7.78, 9.077, 10.64], [1.224, 4.876, 12.024], [5.545, 3.432, 5.203], [0.199, 7.421, 7.716], [3.717, 0.867, 12.864], [2.26, 5.396, 14.845], [7.267, 4.04, 19.64], [4.687, 4.064, 21.883], [0.805, 4.067, 23.358], [5.719, 4.252, 16.387], [5.471, 9.241, 19.071], [6.102, 5.819, 21.4], [3.572, 5.814, 21.595], [3.247, 0.563, 23.406], [2.124, 4.487, 19.444], [7.35, 2.313, 22.984], [3.723, 5.63, 18.804], [8.824, 5.814, 21.596], [7.351, 9.312, 22.984], [2.109, 0.749, 19.19], [4.918, 0.643, 19.726], [6.919, 0.844, 14.353], [8.496, 7.562, 23.407], [6.056, 4.067, 23.355], [6.1, 2.317, 21.398], [7.047, 6.084, 19.361], [2.102, 9.312, 22.985], [7.78, 3.583, 16.886], [10.151, 3.923, 19.756], [2.101, 5.813, 22.986], [4.688, 7.564, 21.885], [5.737, 10.157, 17.248], [4.658, 4.096, 19.806], [2.101, 2.313, 22.984], [0.805, 0.567, 23.357], [5.215, 3.679, 14.558], [9.938, 4.064, 21.884], [9.937, 7.566, 21.884], [0.805, 7.568, 23.36], [0.85, 2.318, 21.4], [8.853, 5.829, 18.377], [0.474, 9.284, 17.883], [1.795, 9.124, 19.348], [0.472, 5.838, 19.146], [3.574, 9.313, 21.596], [5.817, 5.706, 17.935], [10.715, 0.53, 16.707], [8.497, 0.563, 23.406], [3.674, 4.868, 16.945], [5.852, 2.455, 19.326], [2.456, 2.728, 14.803], [3.246, 7.561, 23.408], [3.573, 2.316, 21.594], [10.147, 7.733, 19.775], [8.823, 9.314, 21.595], [7.167, 10.05, 15.854], [3.247, 4.063, 23.409], [2.177, 7.083, 19.125], [9.937, 0.565, 21.882], [5.183, 2.541, 17.423], [8.635, 3.01, 18.562], [9.873, 0.351, 19.836], [4.686, 0.565, 21.883], [6.055, 0.568, 23.356], [0.852, 5.818, 21.401], [8.823, 2.315, 21.594], [6.054, 7.567, 23.359], [9.122, 9.326, 18.933], [0.852, 9.317, 21.4], [3.556, 9.267, 18.422], [7.527, 1.473, 18.901], [7.352, 5.813, 22.985], [6.102, 9.317, 21.401], [4.926, 7.34, 19.74], [10.342, 2.115, 17.856], [8.497, 4.063, 23.408], [1.328, 2.626, 19.226], [2.257, 0.191, 10.496], [1.188, 8.955, 14.441], [7.555, 2.487, 12.197], [8.266, 5.027, 11.683], [0.789, 5.262, 17.296], [9.221, 5.217, 16.281], [7.453, 6.965, 13.26], [3.809, 5.372, 13.408], [3.619, 0.864, 17.533], [9.925, 6.928, 15.13], [10.326, 1.061, 14.856], [10.22, 8.176, 13.94], [7.342, 8.27, 19.024], [7.213, 5.595, 15.489], [1.849, 4.026, 15.918], [5.059, 6.583, 14.451], [2.134, 0.295, 16.139], [6.836, 8.203, 15.502], [8.921, 0.829, 13.135], [10.62, 3.79, 15.45], [8.939, 9.386, 14.328], [5.582, 2.197, 13.167], [1.848, 0.722, 14.079]]}, "run_times": ["melt and quench of 2 cells with the learned potential PET-MAD, 64 runs (167 atoms): 3,317 to 6,830 s each on 4 vCPUs (AMD EPYC).", "r²SCAN relaxation, 128 runs (167 atoms): 148 to 882 s each on 16 vCPUs (AMD EPYC, Intel Xeon).", "HSE06 single point, 4 runs (167 atoms): 535 to 853 s each on 16 vCPUs (AMD EPYC, Intel Xeon)."]}